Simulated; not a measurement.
{"formula": "La5Pb3Se", "space_group": "P6_3/mcm", "property": "Bader charges", "method": {"name": "r²SCAN, with Bader's analysis of the density", "program": "our DFT code", "known_error": "In our tests on over 100 crystals, our DFT code's and VASP's mean charges of an element differed by 0.01 e in the median, and by about 0.3 e at most, in perchlorates, where our DFT code's match a calculation with all the electrons."}, "notes": ["Sites are numbered by element in the order of the structure's list, and are given only where an element's atoms differ by 0.05 e or more.", "A Bader charge is not an oxidation state: in a salt it's usually smaller, and in an alloy it also counts how the atoms share the space.", "Our own script averages the atoms' charges, and gives any maximum of the density on a bond between two like atoms of a non-metal or metalloid to those atoms.", "Electrons between the atoms, as in an electride, count as an atom's unless the density has a maximum there.", "The values leave out spin–orbit coupling."], "caution": "The crystal's structure or ground state is in some doubt; see the notes after the results.", "structure": {"cell": {"a": 9.716, "c": 7.237}, "sites": [["La", "4d", "1/3", "2/3", 0], ["La", "6g", 0.2504, 0, 0.25], ["Pb", "6g", 0.6059, 0, 0.25], ["Se", "2b", 0, 0, 0]], "relaxed_in": "r²SCAN", "starting_structure": "a calculated one from the Materials Project"}, "values": {"mean_charges_e": {"La": 1.37, "Pb": -1.83, "Se": -1.36}, "charges_of_unlike_sites_e": {"La1": 1.22, "La2": 1.47}, "mean_basin_volumes_Å3": {"La": 26.2, "Pb": 45.3, "Se": 29.0}}, "ground_state": {"method": "r²SCAN", "program": "our DFT code", "energy_above_hull_meV_per_atom": 0, "magnetic_order": "ferromagnetic"}, "notes_on_the_results": {"notes": ["The remaining notes are on the crystal's structure and ground state.", "DFT often gives a metal weak moments that the real one lacks, so this one's may not be real."]}, "run_times": {"this_property": ["Our DFT code, r²SCAN single point with Bader charges (18 atoms, 175 k-points, spin-polarised): 76 s on 16 vCPUs (AMD EPYC)."]}}